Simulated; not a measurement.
{"formula": "VNiPd2", "space_group": "I4/mmm", "property": "magnetocrystalline anisotropy and orbital moments", "method": {"name": "r²SCAN with spin–orbit coupling, in the projected form, by second variation, summed by tetrahedra", "program": "dft", "known_error": "On 20 ferromagnetic metals in our tests, given their measured structures and orders, it had the measured easy direction for 16 and the anisotropy constant within a factor of two for 10, but another order can reverse its sign. r²SCAN has no unique form for spins that can tilt. On 60 random magnets with small cells, in the DFT code but with smearing, older PAW data and coarser k-meshes, the spin–orbit part in its multicollinear form, which we trust less, differed from the projected form's by a median of 21%, and had the other sign for 6. In the projected form, second variation came within 10% of self-consistent runs for 56 of the 58 of those that had both."}, "notes": ["These values belong to the calculated collinear order, which may well not be the real one, and another order would have others.", "The anisotropy is for 0 K, and includes the dipolar energy. We haven't tested the orbital moments against measurements.", "The remaining notes are on the crystal's structure and ground state.", "r²SCAN can give a metal moments that are too large, or that the real one lacks, and can choose the wrong order."], "caution": "Some of these results are doubtful; see the notes after them.", "values": {"anisotropy_constant_MJ_per_m3": 0.096, "anisotropy_energy_meV_per_magnetic_atom": 0.032, "easy_axis": "[1 −1 0]", "hard_axis": "c", "direction_is_clear_of_the_k_point_error": true, "orbital_moments_μB": {"spins along [1 −1 0]": {"V": -0.006, "Ni": 0.042}, "spins along [110]": {"V": 0.009, "Ni": 0.009}}}, "structure": {"cell": {"a": 3.771, "c": 7.507}, "sites": [["V", "2a", 0, 0, 0], ["Ni", "2b", 0, 0, 0.5], ["Pd", "4d", 0, 0.5, 0.25]], "relaxed_in": "r²SCAN", "starting_structure": "a calculated one from the Alexandria database"}, "ground_state": {"method": "r²SCAN", "program": "dft", "energy_above_hull_meV_per_atom": 54, "magnetic_order": "antiferromagnetic"}, "notes_on_the_results": {"notes": ["In the calculated order, spins are opposed in all of the V–V pairs at 3.77 Å and in half at 4.60 Å. The real crystal's pattern can be another.", "Spin–orbit coupling is added to the collinear state by second variation. In r²SCAN the spin moments within atomic spheres are V ±1.30, Ni ±0.30 μB. The magnetic atoms are taken to be those of V.", "The easiest direction is [1 −1 0]. Spins along [110] cost 0.0319 meV per magnetic atom more, and along c, the hardest, 0.1430. The barrier between the first two is K = 0.096 MJ/m³, to within about 0.032 from the k-points and how they are summed.", "In meV per magnetic atom, the energy along [110] less that along [1 −1 0] is made of +0.0022 from spin–orbit coupling in second variation with smearing, +0.0148 from removing the smearing and +0.0149 from the dipolar fields between the atoms (without a sample's shape). Half the change in each element's spin–orbit energy is V +0.0474, Ni +0.0230, Pd −0.0660. That splits what two elements cause together equally between them, and would add up to the first part if second order were exact. The shares leave out what removing the smearing adds, so they are at best a rough guide to which element causes the anisotropy.", "Orbital moments are means over a site's atoms, projected on orthogonalised (Löwdin) atomic orbitals, in second variation, and positive where parallel to the atom's spin.", "The elements' parts nearly cancel, so second variation may be far off a self-consistent result.", "The dipolar part is summed over the spin density of the run without spin–orbit coupling. It leaves out each atom's field on itself, taking an atom to be all the points that lie nearest to it.", "In its projected form, r²SCAN sees the spin density only along the direction that is being tested, so a tilt of the spins away from that direction has no exchange field.", "The finest k-mesh has 1,960 points. The directions' energies are summed on it by tetrahedra, which have no smearing but converge more slowly with the k-mesh. The density, the spin and orbital moments and the elements' shares have a Gaussian smearing of 0.1 eV. The PAW data and the cutoff, of 528 eV, are the defaults of the DFT code.", "The remaining notes are on the crystal's structure and ground state.", "The crystal's relaxation began in space group Cmcm with 8 atoms in the primitive cell, and ended within 0.03 Å of the higher symmetry of space group I4/mmm."]}, "run_times": {"this_property": ["r²SCAN single point (16 atoms, 245 k-points, spin-polarised): 36 s on 8 vCPUs (Intel Xeon).", "NumPy and SciPy, dipolar sum over the spin density: 6 s on 8 vCPUs (Intel Xeon).", "r²SCAN single point with force-theorem magnetic anisotropy, continued from the converged state (16 atoms, 245 k-points, 1,960-point k-mesh for the non-self-consistent bands, spin-polarised): 5.6 min on 8 vCPUs (Intel Xeon).", "Together these used 51 vCPU-minutes."]}}